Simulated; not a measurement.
{"formula": "Li3Ga(BO3)2", "space_group": "P-1", "property": "lattice thermal conductivity", "of": {"temperature_K": 600}, "method": {"name": "the phonons' Boltzmann equation with three-phonon, four-phonon and isotope scattering, and wave-like tunnelling between branches, on forces from r²SCAN", "program": "The DFT code, phono3py 4.13 and FourPhonon 1.3, with our own scripts for the force constants", "known_error": "In our test of r²SCAN near 300 K on 7 crystals with such strongly damped phonons, it was typically a factor of 1.4 from the measured value, and mostly too low."}, "notes": ["The crystal is taken as perfectly ordered, and any mixing of its elements on one kind of site, as in a solid solution, would usually lower the conductivity, and greatly if their masses differ widely.", "The conductivity is a mean over directions, for the perfect lattice as it is at 0 K, whether or not that survives to this temperature.", "The force constants were fitted to the forces in 142 randomly displaced supercells, with Born charges found by perturbation theory with r²SCAN.", "The strongest bonds set the cubic forces' share, which says little of a loosely held atom.", "The carriers' medians are weighted by the heat that each mode carries, and that of the free path needn't be the product of the other two. These medians follow whichever modes still carry the heat, so more scattering can raise them.", "The carriers' speed along a direction is only its part that way, and the figures that name no direction are of the mean.", "Branches are counted from the lowest at each wavevector.", "The phonons' mesh has 245 wavevectors, and a listed mode's share of the heat is that of all its equivalent wavevectors together. The modes nearest Γ also stand for the longer waves that the mesh misses, so their shares, and those of the lowest frequencies, depend on the mesh. The four-phonon rates are sampled at random, so the lifetime and share of a mode that is scattered mostly that way can be far off.", "Tunnelling between branches is in the conductivity, and is left out of the shares of the heat and of the medians.", "An element's sites are numbered in the order in which the structure lists them.", "Wavevectors q are in the reciprocal axes of the conventional cell.", "The remaining notes are on the crystal's structure and ground state.", "The gap in r²SCAN is typically 20 to 30% too narrow, by our tests."], "caution": "Some of these results are doubtful; see the notes after them.", "structure": {"cell": {"a": 4.924, "b": 6.202, "c": 7.895, "alpha": 74.67, "beta": 90.84, "gamma": 90.46}, "sites": [["Li", "2i", 0.1761, 0.5335, 0.26], ["Li", "2i", 0.1659, 0.2425, 0.6085], ["Li", "2i", 0.3223, 0.4021, 0.9259], ["Ga", "2i", 0.3541, 0.0512, 0.2688], ["B", "2i", 0.1613, 0.8248, 0.9105], ["B", "2i", 0.3408, 0.6742, 0.5703], ["O", "2i", 0.1217, 0.1737, 0.0902], ["O", "2i", 0.2063, 0.5111, 0.6832], ["O", "2i", 0.2236, 0.7833, 0.4078], ["O", "2i", 0.2995, 0.6684, 0.0305], ["O", "2i", 0.2895, 0.9857, 0.778], ["O", "2i", 0.3894, 0.2661, 0.3985]], "relaxed_in": "r²SCAN", "starting_structure": "a calculated one from the Materials Project"}, "values": {"conductivity_W_per_m_K": 2.7, "conductivity_by_axis_W_per_m_K": {"a": 3.6, "b": 2.0, "c": 2.2}, "principal_conductivities_W_per_m_K": [1.5, 3.1, 3.6], "isotopically_pure_conductivity_W_per_m_K": 2.8, "conductivity_in_100_nm_grains_W_per_m_K": 2.4, "conductivity_by_axis_within_one_100_nm_grain_W_per_m_K": {"a": 3.1, "b": 1.7, "c": 1.9}, "frequency_below_which_heat_is_carried_in_100_nm_grains_cm-1": {"50%": 76, "90%": 234}, "percent_of_heat_by_the_lowest_three_branches_in_100_nm_grains": 73, "lattice_thermal_diffusivity_mm2_per_s": 0.76, "isochoric_heat_capacity_MJ_per_m3_K": 3.63, "heat_carriers": {"median_free_path_nm": 18, "median_speed_km_per_s": 3.3, "median_lifetime_ps": 3.8, "percent_of_heat_capacity_that_carries_half_the_heat": 0.44}, "heat_carriers_along_the_best_direction": {"median_speed_km_per_s": 2.9, "median_lifetime_ps": 3.1, "percent_of_heat_capacity_that_carries_half_the_heat": 0.35}, "heat_carriers_along_the_worst_direction": {"median_speed_km_per_s": 1.9, "median_lifetime_ps": 4.3, "percent_of_heat_capacity_that_carries_half_the_heat": 0.23}, "frequency_below_which_heat_is_carried_cm-1": {"50%": 66, "90%": 185}, "percent_of_heat_by_frequency_cm-1": {"0 to 50": 27, "50 to 100": 46, "100 to 150": 14, "150 to 200": 3, "200 to 250": 2, "250 to 300": 1, "300 to 350": 0, "350 to 400": 1, "400 to 450": 1, "over 450": 4}, "percent_of_heat_by_branch": {"1": 22, "2": 38, "3": 17, "4": 4, "5": 3, "6": 2, "7 to 72": 13}, "modes_that_carry_the_most_heat": [{"branch": 2, "at": "q = (0, 1/7, 0)", "equivalent_wavevectors": 2, "frequency_cm-1": 34, "speed_km_per_s": 4.4, "lifetime_ps": 24, "percent_of_heat": 5.1}, {"branch": 2, "at": "q = (1/7, 0, 0)", "equivalent_wavevectors": 2, "frequency_cm-1": 46, "speed_km_per_s": 4.7, "lifetime_ps": 10, "percent_of_heat": 3.5}, {"branch": 3, "at": "q = (0, 1/7, 0)", "equivalent_wavevectors": 2, "frequency_cm-1": 55, "speed_km_per_s": 7.7, "lifetime_ps": 3.8, "percent_of_heat": 2.5}, {"branch": 3, "at": "q = (0, 0, 1/5)", "equivalent_wavevectors": 2, "frequency_cm-1": 63, "speed_km_per_s": 7.3, "lifetime_ps": 3.6, "percent_of_heat": 2.4}, {"branch": 1, "at": "q = (0, 0, 1/5)", "equivalent_wavevectors": 2, "frequency_cm-1": 29, "speed_km_per_s": 3.2, "lifetime_ps": 17, "percent_of_heat": 2.3}, {"branch": 2, "at": "q = (0, 0, 1/5)", "equivalent_wavevectors": 2, "frequency_cm-1": 38, "speed_km_per_s": 4.5, "lifetime_ps": 8.9, "percent_of_heat": 2.3}, {"branch": 2, "at": "q = (1/7, 1/7, 0)", "equivalent_wavevectors": 2, "frequency_cm-1": 60, "speed_km_per_s": 4.7, "lifetime_ps": 8.3, "percent_of_heat": 2.2}, {"branch": 2, "at": "q = (1/7, 0, −1/5)", "equivalent_wavevectors": 2, "frequency_cm-1": 57, "speed_km_per_s": 4.4, "lifetime_ps": 9.1, "percent_of_heat": 2.1}], "heat_capacity_weighted_anharmonic_linewidth_percent_of_frequency": 5.9, "that_linewidth_without_four_phonon_scattering_percent": 3.7, "cubic_forces_at_classical_thermal_displacements_percent_of_harmonic": 22, "four_phonon_percent_of_heat_carrying_phonons_scattering": 18, "tunnelling_percent_of_conductivity": 27}, "ground_state": {"method": "r²SCAN", "program": "dft", "energy_above_hull_meV_per_atom": 14, "magnetic_order": "none"}, "notes_on_the_results": {"notes": ["The direction of the lowest principal value lies 33° from b.", "The conductivity would be 19% higher without four-phonon scattering, and unchanged in the relaxation-time approximation.", "Our own correction for the longest sound waves, which phono3py's mesh samples poorly, gives 14% of the conductivity.", "The grains' walls are taken to scatter every phonon. The conductivity in grains includes 0.73 W/(m K) of tunnelling, which was calculated again with the walls' scattering added to the modes' widths. The values by axis within one grain include tunnelling.", "Tunnelling isn't calculated again for the mean values without four-phonon scattering and with one isotope of each element, but is held at 0.73 W/(m K).", "By the fitted force constants, the lowest optical mode at Γ is 92 cm⁻¹, with 53% of its kinetic energy on Ga and 38% on O (14% on O3); and the lowest mode of the waves that double the cell, at q = (0, 0, 1/2), is 61 cm⁻¹, moving the atoms mostly along b, with 47% of its kinetic energy on Ga and 38% on O (11% on O3 and 10% on O6). A mode can be low because its atoms are heavy, so these shares needn't show which atom is held most loosely.", "At 600 K its phonons are strongly damped. Heat then also shifts their frequencies, which is left out, and can change the value by a third or more.", "A separate calculation of its harmonic spectrum, by frozen waves, found no imaginary mode at its own wavevectors.", "The remaining notes are on the crystal's structure and ground state.", "The crystal's relaxation moved far from the starting structure."]}, "run_times": {"this_property": ["Drawing of randomly displaced supercells: 6 s on 4 vCPUs (AMD EPYC).", "r²SCAN single point, 128 runs: from 5 s (72 atoms, 6 k-points) to 20 s (120 atoms, 2×2×2 k-mesh) on 16 vCPUs (AMD EPYC), summing to 22 min.", "r²SCAN single point, 18 runs (72 atoms, 4 k-points): 12 to 17 s each on 4 vCPUs (AMD EPYC), summing to 4.2 min.", "r²SCAN DFPT permittivity and Born charges with their ground state (24 atoms, 48 k-points, further k-points of its own for the field's response): 11 s on 16 vCPUs (AMD EPYC).", "phono3py and FourPhonon, phonon Boltzmann transport with three-phonon scattering and randomly sampled four-phonon processes, after a fit of force constants to given forces (24 atoms, 245 three-phonon q-points): 24 min on 16 vCPUs (AMD EPYC).", "Together these used 12 vCPU-hours."]}}